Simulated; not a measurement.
{"formula": "Cd2OS", "space_group": "Cm", "property": "electric field gradients and quadrupole couplings", "method": {"name": "r²SCAN", "program": "dft", "known_error": "In our tests on 74 crystals, 83 quadrupole couplings of various elements lay typically 10% from the measured ones, and within 25% four times in five, though small ones can be far off."}, "notes": ["The gradients are for atoms at rest. Vzz is the tensor's principal value of largest size. A coupling is the size of eQVzz/h, for the isotope's tabulated quadrupole moment Q (Stone, IAEA, INDC(NDS)-0833, 2021). A site's number counts its element's sites in the structure's order.", "The remaining notes are on the crystal's structure and ground state.", "The gap of an oxide of Zn, Cd, In or tetravalent Sn in r²SCAN is often half the real one."], "caution": "Some of these results are doubtful; see the notes after them.", "values": {"sites": {"Cd1": {"Vzz_1e21_V_per_m2": -8.1, "asymmetry": 0.04}, "Cd2": {"Vzz_1e21_V_per_m2": -5.4, "asymmetry": 0.15}, "Cd3": {"Vzz_1e21_V_per_m2": 5.8, "asymmetry": 0.69}, "Cd4": {"Vzz_1e21_V_per_m2": 7.96, "asymmetry": 0.1}, "O1": {"Vzz_1e21_V_per_m2": -2.64, "asymmetry": 0.3, "Vzz_axis": "at 50° to its shortest bond (to Cd)", "isotope": "17O", "quadrupole_coupling_size_MHz": 1.63, "highest_NQR_line_MHz": 0.482}, "O2": {"Vzz_1e21_V_per_m2": -3.15, "asymmetry": 0.32, "Vzz_axis": "at 60° to its shortest bond (to Cd)", "isotope": "17O", "quadrupole_coupling_size_MHz": 1.95, "highest_NQR_line_MHz": 0.574}, "S1": {"Vzz_1e21_V_per_m2": -3.96, "asymmetry": 0.99, "isotope": "33S", "quadrupole_coupling_size_MHz": 6.65, "highest_NQR_line_MHz": 3.83}, "S2": {"Vzz_1e21_V_per_m2": 2.32, "asymmetry": 0.65, "isotope": "33S", "quadrupole_coupling_size_MHz": 3.89, "highest_NQR_line_MHz": 2.08}}}, "structure": {"cell": {"a": 12.881, "b": 3.899, "c": 6.564, "beta": 102.65}, "sites": [["Cd", "2a", 0, 0, 0], ["Cd", "2a", 0.2127, 0, 0.697], ["Cd", "2a", 0.4479, 0, 0.4121], ["Cd", "2a", 0.7349, 0, 0.1439], ["O", "2a", 0.1714, 0, 0.003], ["O", "2a", 0.9079, 0, 0.2484], ["S", "2a", 0.4148, 0, 0.7768], ["S", "2a", 0.6493, 0, 0.4601]], "relaxed_in": "r²SCAN", "starting_structure": "a calculated one from the Alexandria database"}, "ground_state": {"method": "r²SCAN", "program": "dft", "energy_above_hull_meV_per_atom": 82, "magnetic_order": "none"}, "notes_on_the_results": {"notes": ["By Löwdin's projections, O1's p orbital along the axis of Vzz holds 1.81 electrons, and the two across it 1.76 each on average; O2's p orbital along the axis of Vzz holds 1.81 electrons, and the two across it 1.76 each on average. These counts move charge from anions to cations, so they compare only between sites with like neighbours, and to about 0.03 electron. In our tests an imbalance of under 0.2 electron followed the gradient poorly.", "Where the asymmetry is near 1, Vzz's sign and axis say little.", "The remaining notes are on the crystal's structure and ground state.", "Another structure of this formula, one from Alexandria in space group I-42d, lies 10 meV per atom below the crystal."]}, "run_times": {"this_property": ["r²SCAN single point with electric field gradients (8 atoms, 240 k-points): 15 s on 4 vCPUs (AMD EPYC).", "r²SCAN single point (8 atoms, 240 k-points): 17 s on 4 vCPUs (AMD EPYC).", "Together these used 2.1 vCPU-minutes."]}}